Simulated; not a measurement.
{"formula": "Y2S3", "space_group": "P2_1/m", "property": "an insulator's gap by GW with its levels iterated, and r²SCAN's screening held", "method": {"name": "evGW₀, starting from the crystal as relaxed in r²SCAN", "program": "VASP 6.6.1; our DFT code", "as_run": ["evGW₀, by VASP on top of our DFT code's G₀W₀, on the structure that r²SCAN relaxed in our DFT code, without spin–orbit coupling or phonons. The levels in G are iterated, while the orbitals and the screening stay r²SCAN's."], "by_quantity": ["band gap, least direct gap: evGW₀"], "in_general": "The quasiparticle levels are put back into the Green's function until they reproduce themselves, while the orbitals and the screening stay r²SCAN's. That suits s and p semiconductors, and fails where r²SCAN's bands are poor. Spin–orbit coupling and phonons are left out. On nine simple solids it missed measured gaps, with phonons' effect removed, by 0.1 eV on average and 0.4 at worst. Our DFT code calculates the first step and VASP the further cycles. Our own scripts extrapolate the first step in plane waves and k-points, add the cycles' change, and interpolate onto denser bands."}, "notes": ["evGW₀, by VASP on top of our DFT code's G₀W₀, on the structure that r²SCAN relaxed in our DFT code, without spin–orbit coupling or phonons. The levels in G are iterated, while the orbitals and the screening stay r²SCAN's.", "Convergence: the first step is our DFT code's, extrapolated in its k-mesh and basis, with a remainder that is fitted to higher cutoffs in small cells. What the cycles add to it is VASP's, on 3 k-points with the screening cut off at 100 eV. The numerical error is about ±0.10 eV, its largest part from the cycles' k-mesh."], "structure": {"cell": {"a": 10.201, "b": 4.033, "c": 17.646, "beta": 98.63}, "sites": [["Y", "2e", 0.013, 0.25, 0.101], ["Y", "2e", 0.3112, 0.25, 0.4798], ["Y", "2e", 0.3126, 0.25, 0.7796], ["Y", "2e", 0.3757, 0.25, 0.0699], ["Y", "2e", 0.6702, 0.25, 0.7185], ["Y", "2e", 0.9513, 0.25, 0.3852], ["S", "2e", 0.1323, 0.25, 0.9687], ["S", "2e", 0.1816, 0.25, 0.3184], ["S", "2e", 0.2306, 0.25, 0.6273], ["S", "2e", 0.4484, 0.25, 0.9248], ["S", "2e", 0.4928, 0.25, 0.2319], ["S", "2e", 0.5491, 0.25, 0.5757], ["S", "2e", 0.7897, 0.25, 0.8687], ["S", "2e", 0.8619, 0.25, 0.2177], ["S", "2e", 0.8844, 0.25, 0.5327]], "relaxed_in": "r²SCAN", "starting_structure": "a measured one from the Crystallography Open Database"}, "values": {"band_gap_by_evGW₀_in_eV": 3.08, "least_direct_gap_by_evGW₀_in_eV": 3.08}, "notes_on_the_results": {"notes": ["Band gap by evGW₀: 3.08 eV, direct, at Γ.", "Between the two edge states r²SCAN gives a gap of 1.87 eV, one step of GW from it gives 2.91 and evGW₀ gives 3.08.", "One step keeps only the share Z of the correction, 0.77 at the top and 0.80 at the bottom, and iterating the levels restores part of the rest."], "on_the_method": {"caveats": ["The numerical error is about ±0.10 eV, its largest part from the cycles' k-mesh."], "uncertainty_of_the_calculation": {"band gap": "0.1 eV"}}}, "run_times": {"this_calculation": ["Our DFT code, G₀W₀@r²SCAN quasiparticle energies with their ground state, 2 runs (30 atoms): 37 s (4 k-points, 1,750 bands, 100 eV screening cutoff) and 90 s (2 k-points, 3,574 bands, 165 eV screening cutoff) on 16 vCPUs (AMD EPYC).", "Our DFT code, G₀W₀@r²SCAN quasiparticle energies with their ground state, 2 runs (30 atoms): 61 s (10 k-points, 1,750 bands, 100 eV screening cutoff) and 4.5 min (2 k-points, 6,953 bands, 260 eV screening cutoff) on 60 vCPUs (AMD EPYC).", "Our DFT code, G₀W₀@r²SCAN quasiparticle energies with their ground state, 2 runs (30 atoms, 2 k-points): 3.9 min (1,750 bands, 100 eV screening cutoff) and 5.5 min (1,873 bands, 105 eV screening cutoff) on 4 vCPUs (Intel Xeon).", "Our DFT code, r²SCAN single point with band energies (30 atoms, 16 k-points, bands at 5 k-points): 18 s on 16 vCPUs (Intel Xeon).", "Our DFT code, r²SCAN single point with band energies (30 atoms, 16 k-points, bands at 1 k-point): 12 s on 4 vCPUs (AMD EPYC)."]}}